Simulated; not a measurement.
{"series": "on AlN(10-10), with one NH₂ on each top Al and one H on each top N: first AlL₃ binds at N–H and loses L as HL; and in this step N₂H₄ replaces the grafted group's L with NHNH₂, releasing HL", "what_changes": "the ligand L", "about": "These values are gathered from the members' own records, and the series may have further members that aren't given here. A pair of members is compared in the methods that have both. The methods disagree on it if two put it in opposite orders, each by more than any stated margin, and it's otherwise too close to tell if one is within that margin. Signs are counted likewise. A percentage is null where the mean size is within the margin. Agreement between methods doesn't show that they're right.", "quantities": [{"quantity": "the barrier from the lowest earlier minimum on the surface to the saddle, in eV", "methods_and_checks": ["Plane-wave PAW DFT on slabs in the DFT code, with no zero-point terms. A learned potential proposed the structures, r²SCAN+rVV10 converged them, and any other method is a single point on those. This sort of step missed our check against measurements. Against 4 measured apparent activation energies, of silanes with silica's OH and of water with Al–CH₃, with zero-point terms added, r²SCAN+rVV10 was off by 0.27 eV on average (31% of their mean size), and too low in 2. On the same structures the error was 0.26 eV (30%) in HSE06-D3(BJ), 0.28 eV (33%) in rev-vdW-DF2, 0.48 eV (56%) in RPBE. Of 5 differences over 0.3 eV between those cases, r²SCAN+rVV10 had the right sign in 3, and was off by 0.45 eV (55%) on average. One reference was measured in supercritical CO₂, and one is our slope through two measured rates. No barrier of a metal precursor, or on a nitride, was checked. As a rough test of energies, one molecule's ligand exchanges in r²SCAN+rVV10 released this share of a whole cycle's measured heat, which includes the film's condensation: 72% for Al₂O₃. RPBE has no dispersion term, so can put a state that dispersion binds, as it does a large adsorbed molecule, far too high. The methods' agreement is therefore also counted without it."], "members": [{"member": "Cl", "note": "Its own record lists a doubt.", "r²SCAN+rVV10": 0.87, "HSE06-D3(BJ)": 0.95, "rev-vdW-DF2": 0.84, "RPBE": 1.0, "ωB97M-V": 1.04}, {"member": "Et", "r²SCAN+rVV10": 1.38, "HSE06-D3(BJ)": 1.49, "rev-vdW-DF2": 1.3, "RPBE": 0.9, "ωB97M-V": 1.65}, {"member": "Me", "note": "Only a part of the step has a saddle."}], "agreement": {"margin": 0.03, "all methods but RPBE": {"on_each_member's_sign": {"agree": 2, "disagree": 0}, "on_each_pair's_order": {"agree": 1, "disagree": 0}}, "all methods": {"on_each_member's_sign": {"agree": 2, "disagree": 0}, "on_each_pair's_order": {"agree": 0, "disagree": 1}}, "HSE06-D3(BJ) against r²SCAN+rVV10": {"on_each_member's_sign": {"agree": 2, "disagree": 0}, "on_each_pair's_order": {"agree": 1, "disagree": 0}, "mean_difference": 0.095, "mean_absolute_difference_as_percent_of_the_mean_size": 8.4, "mean_absolute_difference_in_changes_between_members_as_percent_of_their_mean_size": 5.9}, "rev-vdW-DF2 against r²SCAN+rVV10": {"on_each_member's_sign": {"agree": 2, "disagree": 0}, "on_each_pair's_order": {"agree": 1, "disagree": 0}, "mean_difference": -0.055, "mean_absolute_difference_as_percent_of_the_mean_size": 4.9, "mean_absolute_difference_in_changes_between_members_as_percent_of_their_mean_size": 9.8}, "ωB97M-V against r²SCAN+rVV10": {"on_each_member's_sign": {"agree": 2, "disagree": 0}, "on_each_pair's_order": {"agree": 1, "disagree": 0}, "mean_difference": 0.22, "mean_absolute_difference_as_percent_of_the_mean_size": 19.6, "mean_absolute_difference_in_changes_between_members_as_percent_of_their_mean_size": 19.6}, "RPBE against r²SCAN+rVV10": {"on_each_member's_sign": {"agree": 2, "disagree": 0}, "on_each_pair's_order": {"agree": 0, "disagree": 1}, "mean_difference": -0.175, "mean_absolute_difference_as_percent_of_the_mean_size": 27.1, "mean_absolute_difference_in_changes_between_members_as_percent_of_their_mean_size": 119.6}}}, {"quantity": "the largest rise on the whole way from the reactants to the products, any desorption included, in eV"}, {"quantity": "the saddle's energy from the gas, in eV", "methods_and_checks": ["Plane-wave PAW DFT on slabs in the DFT code, with no zero-point terms. A learned potential proposed the structures, r²SCAN+rVV10 converged them, and any other method is a single point on those. This sort of step missed our check against measurements. Against 4 measured apparent activation energies, of silanes with silica's OH and of water with Al–CH₃, with zero-point terms added, r²SCAN+rVV10 was off by 0.27 eV on average (31% of their mean size), and too low in 2. On the same structures the error was 0.26 eV (30%) in HSE06-D3(BJ), 0.28 eV (33%) in rev-vdW-DF2, 0.48 eV (56%) in RPBE. Of 5 differences over 0.3 eV between those cases, r²SCAN+rVV10 had the right sign in 3, and was off by 0.45 eV (55%) on average. One reference was measured in supercritical CO₂, and one is our slope through two measured rates. No barrier of a metal precursor, or on a nitride, was checked. As a rough test of energies, one molecule's ligand exchanges in r²SCAN+rVV10 released this share of a whole cycle's measured heat, which includes the film's condensation: 72% for Al₂O₃. RPBE has no dispersion term, so can put a state that dispersion binds, as it does a large adsorbed molecule, far too high. The methods' agreement is therefore also counted without it."], "members": [{"member": "Cl", "note": "Its own record lists a doubt.", "r²SCAN+rVV10": 0.19, "HSE06-D3(BJ)": 0.28, "rev-vdW-DF2": 0.22, "RPBE": 1.01, "ωB97M-V": 0.38}, {"member": "Et", "r²SCAN+rVV10": 0.84, "HSE06-D3(BJ)": 0.96, "rev-vdW-DF2": 0.81, "RPBE": 0.91, "ωB97M-V": 1.12}, {"member": "Me", "note": "Only a part of the step has a saddle."}], "agreement": {"margin": 0.03, "all methods but RPBE": {"on_each_member's_sign": {"agree": 2, "disagree": 0}, "on_each_pair's_order": {"agree": 1, "disagree": 0}}, "all methods": {"on_each_member's_sign": {"agree": 2, "disagree": 0}, "on_each_pair's_order": {"agree": 0, "disagree": 1}}, "HSE06-D3(BJ) against r²SCAN+rVV10": {"on_each_member's_sign": {"agree": 2, "disagree": 0}, "on_each_pair's_order": {"agree": 1, "disagree": 0}, "mean_difference": 0.105, "mean_absolute_difference_as_percent_of_the_mean_size": 20.4, "mean_absolute_difference_in_changes_between_members_as_percent_of_their_mean_size": 4.6}, "rev-vdW-DF2 against r²SCAN+rVV10": {"on_each_member's_sign": {"agree": 2, "disagree": 0}, "on_each_pair's_order": {"agree": 1, "disagree": 0}, "mean_difference": 0.0, "mean_absolute_difference_as_percent_of_the_mean_size": 5.8, "mean_absolute_difference_in_changes_between_members_as_percent_of_their_mean_size": 9.2}, "ωB97M-V against r²SCAN+rVV10": {"on_each_member's_sign": {"agree": 2, "disagree": 0}, "on_each_pair's_order": {"agree": 1, "disagree": 0}, "mean_difference": 0.235, "mean_absolute_difference_as_percent_of_the_mean_size": 45.6, "mean_absolute_difference_in_changes_between_members_as_percent_of_their_mean_size": 13.8}, "RPBE against r²SCAN+rVV10": {"on_each_member's_sign": {"agree": 2, "disagree": 0}, "on_each_pair's_order": {"agree": 0, "disagree": 1}, "mean_difference": 0.445, "mean_absolute_difference_as_percent_of_the_mean_size": 86.4, "mean_absolute_difference_in_changes_between_members_as_percent_of_their_mean_size": 115.4}}}, {"quantity": "the adsorption energy, in eV", "methods_and_checks": ["Plane-wave PAW DFT on slabs in the DFT code, with no zero-point terms. A learned potential proposed the structures, r²SCAN+rVV10 converged them, and any other method is a single point on those. This sort of step missed our check against measurements. Against 4 measured apparent activation energies, of silanes with silica's OH and of water with Al–CH₃, with zero-point terms added, r²SCAN+rVV10 was off by 0.27 eV on average (31% of their mean size), and too low in 2. On the same structures the error was 0.26 eV (30%) in HSE06-D3(BJ), 0.28 eV (33%) in rev-vdW-DF2, 0.48 eV (56%) in RPBE. Of 5 differences over 0.3 eV between those cases, r²SCAN+rVV10 had the right sign in 3, and was off by 0.45 eV (55%) on average. One reference was measured in supercritical CO₂, and one is our slope through two measured rates. No barrier of a metal precursor, or on a nitride, was checked. As a rough test of energies, one molecule's ligand exchanges in r²SCAN+rVV10 released this share of a whole cycle's measured heat, which includes the film's condensation: 72% for Al₂O₃. RPBE has no dispersion term, so can put a state that dispersion binds, as it does a large adsorbed molecule, far too high. The methods' agreement is therefore also counted without it."], "members": [{"member": "Cl", "note": "Its own record lists a doubt.", "r²SCAN+rVV10": -0.68, "HSE06-D3(BJ)": -0.68, "rev-vdW-DF2": -0.62, "RPBE": 0.01, "ωB97M-V": -0.65}, {"member": "Et", "r²SCAN+rVV10": -0.54, "HSE06-D3(BJ)": -0.53, "rev-vdW-DF2": -0.49, "RPBE": 0.01, "ωB97M-V": -0.53}, {"member": "Me", "note": "Its own record lists a doubt.", "r²SCAN+rVV10": -0.56, "HSE06-D3(BJ)": -0.52, "rev-vdW-DF2": -0.46, "RPBE": 0.17, "ωB97M-V": -0.52}], "agreement": {"margin": 0.03, "all methods but RPBE": {"on_each_member's_sign": {"agree": 3, "disagree": 0}, "on_each_pair's_order": {"agree": 2, "disagree": 0, "too_close_to_tell": 1}}, "all methods": {"on_each_member's_sign": {"agree": 0, "disagree": 1, "too_close_to_tell": 2}, "on_each_pair's_order": {"agree": 1, "disagree": 0, "too_close_to_tell": 2}}, "HSE06-D3(BJ) against r²SCAN+rVV10": {"on_each_member's_sign": {"agree": 3, "disagree": 0}, "on_each_pair's_order": {"agree": 2, "disagree": 0, "too_close_to_tell": 1}, "mean_difference": 0.0167, "mean_absolute_difference_as_percent_of_the_mean_size": 2.8, "mean_absolute_difference_in_changes_between_members_as_percent_of_their_mean_size": 28.6}, "rev-vdW-DF2 against r²SCAN+rVV10": {"on_each_member's_sign": {"agree": 3, "disagree": 0}, "on_each_pair's_order": {"agree": 2, "disagree": 0, "too_close_to_tell": 1}, "mean_difference": 0.07, "mean_absolute_difference_as_percent_of_the_mean_size": 11.8, "mean_absolute_difference_in_changes_between_members_as_percent_of_their_mean_size": 35.7}, "ωB97M-V against r²SCAN+rVV10": {"on_each_member's_sign": {"agree": 3, "disagree": 0}, "on_each_pair's_order": {"agree": 2, "disagree": 0, "too_close_to_tell": 1}, "mean_difference": 0.0267, "mean_absolute_difference_as_percent_of_the_mean_size": 4.5, "mean_absolute_difference_in_changes_between_members_as_percent_of_their_mean_size": 21.4}, "RPBE against r²SCAN+rVV10": {"on_each_member's_sign": {"agree": 0, "disagree": 1, "too_close_to_tell": 2}, "on_each_pair's_order": {"agree": 1, "disagree": 0, "too_close_to_tell": 2}, "mean_difference": 0.657, "mean_absolute_difference_as_percent_of_the_mean_size": 110.7, "mean_absolute_difference_in_changes_between_members_as_percent_of_their_mean_size": 128.6}}}, {"quantity": "the reaction energy, in eV", "methods_and_checks": ["Plane-wave PAW DFT on slabs in the DFT code, with no zero-point terms. A learned potential proposed the structures, r²SCAN+rVV10 converged them, and any other method is a single point on those. This sort of step missed our check against measurements. Against 4 measured apparent activation energies, of silanes with silica's OH and of water with Al–CH₃, with zero-point terms added, r²SCAN+rVV10 was off by 0.27 eV on average (31% of their mean size), and too low in 2. On the same structures the error was 0.26 eV (30%) in HSE06-D3(BJ), 0.28 eV (33%) in rev-vdW-DF2, 0.48 eV (56%) in RPBE. Of 5 differences over 0.3 eV between those cases, r²SCAN+rVV10 had the right sign in 3, and was off by 0.45 eV (55%) on average. One reference was measured in supercritical CO₂, and one is our slope through two measured rates. No barrier of a metal precursor, or on a nitride, was checked. As a rough test of energies, one molecule's ligand exchanges in r²SCAN+rVV10 released this share of a whole cycle's measured heat, which includes the film's condensation: 72% for Al₂O₃. RPBE has no dispersion term, so can put a state that dispersion binds, as it does a large adsorbed molecule, far too high. The methods' agreement is therefore also counted without it."], "members": [{"member": "Cl", "note": "Its own record lists a doubt.", "r²SCAN+rVV10": 0.92, "HSE06-D3(BJ)": 0.99, "rev-vdW-DF2": 0.86, "RPBE": 1.03, "ωB97M-V": 0.94}, {"member": "Et", "note": "In RPBE another of its products lies lower.", "r²SCAN+rVV10": -1.3, "HSE06-D3(BJ)": -1.23, "rev-vdW-DF2": -1.25, "RPBE": -1.24, "ωB97M-V": -1.23}, {"member": "Me", "note": "Its own record lists a doubt.", "r²SCAN+rVV10": -1.2, "HSE06-D3(BJ)": -1.11, "rev-vdW-DF2": -1.15, "RPBE": -0.96, "ωB97M-V": -1.14}], "agreement": {"margin": 0.03, "all methods but RPBE": {"on_each_member's_sign": {"agree": 3, "disagree": 0}, "on_each_pair's_order": {"agree": 3, "disagree": 0}}, "all methods": {"on_each_member's_sign": {"agree": 3, "disagree": 0}, "on_each_pair's_order": {"agree": 3, "disagree": 0}}, "HSE06-D3(BJ) against r²SCAN+rVV10": {"on_each_member's_sign": {"agree": 3, "disagree": 0}, "on_each_pair's_order": {"agree": 3, "disagree": 0}, "mean_difference": 0.0767, "mean_absolute_difference_as_percent_of_the_mean_size": 6.7, "mean_absolute_difference_in_changes_between_members_as_percent_of_their_mean_size": 0.9}, "rev-vdW-DF2 against r²SCAN+rVV10": {"on_each_member's_sign": {"agree": 3, "disagree": 0}, "on_each_pair's_order": {"agree": 3, "disagree": 0}, "mean_difference": 0.0133, "mean_absolute_difference_as_percent_of_the_mean_size": 4.7, "mean_absolute_difference_in_changes_between_members_as_percent_of_their_mean_size": 5.0}, "ωB97M-V against r²SCAN+rVV10": {"on_each_member's_sign": {"agree": 3, "disagree": 0}, "on_each_pair's_order": {"agree": 3, "disagree": 0}, "mean_difference": 0.05, "mean_absolute_difference_as_percent_of_the_mean_size": 4.4, "mean_absolute_difference_in_changes_between_members_as_percent_of_their_mean_size": 2.3}, "RPBE against r²SCAN+rVV10": {"on_each_member's_sign": {"agree": 3, "disagree": 0}, "on_each_pair's_order": {"agree": 3, "disagree": 0}, "mean_difference": 0.137, "mean_absolute_difference_as_percent_of_the_mean_size": 12.0, "mean_absolute_difference_in_changes_between_members_as_percent_of_their_mean_size": 8.1}}}]}